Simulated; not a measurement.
{"formula": "MgTe2O5", "space_group": "Pbcn", "property": "point defect", "of": {"defect": "C on O's site", "site": ["O", "4c", 0, 0.4372, 0.25]}, "method": {"name": "r²SCAN supercell at one k-point, searched from several starting structures in PBEsol, relaxed in VASP, given its energies by single points in our DFT code, corrected for its size, and set against HSE06's band edges", "program": "VASP 6.6.1 for the supercells' structures, with our DFT code for their energies, our DFT code for the band edges and the permittivity, and pydefect 0.10.1 for the correction", "known_error": "Twenty-four acceptors' levels were 0.26 eV from measured ones on average, and mostly too deep, and localised holes were up to 0.8 eV too deep; formation energies were 0.5 eV off for Schottky and Frenkel pairs, nearly all in halides, and a like calculation of neutral oxygen vacancies was 0.8 eV off. All those tests but the oxygen vacancies' had VASP's energies for the supercells, and not our DFT code's. The cells weren't relaxed again in our DFT code, which would usually change the energies only slightly."}, "notes": ["O₂ is taken as no richer than at 1000 K and 1 bar, and all else is at 0 K.", "The remaining notes are on the crystal's structure and ground state.", "The gap in r²SCAN is typically 20 to 30% too narrow, by our tests."], "caution": "Some of these results are doubtful; see the notes after them.", "values": {"host_band_gap_eV": 3.37, "stable_charges": [4, 2, -1, -2], "further_charges_may_be_stable": true, "transition_levels": [{"charges": "+4/+2", "above_valence_band_eV": 0.36, "below_conduction_band_eV": 3.01}, {"charges": "+2/-1", "above_valence_band_eV": 1.24, "below_conduction_band_eV": 2.13}, {"charges": "-1/-2", "above_valence_band_eV": 1.35, "below_conduction_band_eV": 2.02, "kind": "hole localised at the defect"}], "formation_energy_with_fermi_level_at_valence_band_top_eV": {"+4": 2.85, "+3": 3.22, "+2": 3.56, "+1": 4.85, "0": 6.66, "-1": 7.28, "-2": 8.62}, "formation_energy_with_fermi_level_in_mid_gap_eV": 5.26, "growth_for_these_energies": {"favours_the_defect": "most", "chemical_potentials_from_elements_at_0_K_eV": {"C": -1.32, "O": -1.59}, "in_equilibrium_with": ["the phases into which the crystal would decompose, in its place", "elemental Te", "solid Mg₂Te₃O₈ from the Materials Project", "solid MgCO₃ from the Materials Project"]}, "unpaired_electrons": {"+4": 0, "+2": 0, "-1": 1, "-2": 0}}, "structure": {"cell": {"a": 7.291, "b": 10.697, "c": 5.988}, "sites": [["Mg", "4c", 0, 0.0574, 0.25], ["Te", "8d", 0.1347, 0.3455, 0.009], ["O", "4c", 0, 0.4372, 0.25], ["O", "8d", 0.1485, 0.066, 0.5504], ["O", "8d", 0.1897, 0.2051, 0.1832]], "relaxed_in": "r²SCAN", "starting_structure": "a measured one from the Crystallography Open Database"}, "ground_state": {"method": "r²SCAN", "program": "our DFT code", "energy_above_hull_meV_per_atom": 10, "magnetic_order": "none"}, "notes_on_the_results": {"notes": ["Charges from +4 to −2 were calculated, in a supercell of 128 atoms whose images lie 12.9 Å apart. There, at one mean-value k-point, away from Γ, VASP relaxed 25 defect structures with PBEsol, and then, with r²SCAN, the best at each charge that the defect held. A relaxation stops, often at its first step in the second functional, once it is predicted to gain under 4 meV more in the first or 8 meV in the second, and that gain is counted. One that runs out of steps may have up to 50 meV left. The size correction (after Kumagai and Oba) uses a static permittivity of 8 to 21 by axis. Of three sites it is on the one that is lowest at a charge of −2, by 1.08 and 2.24 eV in PBEsol. Its other charges were started only there, and on another site its levels may differ.", "Aligned by the mean electrostatic potential, HSE06's valence-band top lies 0.41 eV below r²SCAN's, and its conduction-band bottom 0.24 eV above r²SCAN's, whose gap is 2.72 eV with the supercell's settings. These values leave out spin–orbit coupling, which narrows the ground state's gap by 0.05 eV. Unless it is said below, a deep level stays put while those edges move, so its depth changes by that edge's shift.", "The formation energies and levels are from single points in our DFT code with r²SCAN, at the same k-point, on the structures that VASP relaxed: the perfect cell's and the defect's at charges of +4, +3, +2, +1, 0, −1 and −2, and also as the trapped hole distorts it. The elements' energies are our DFT code's too, as the chemical potentials are. The structures, the spins, the orbitals that decide which states count and the relaxation that follows a capture are VASP's. So are r²SCAN's own gap and band edges above.", "The level (+4/+2) takes more than one electron at once, but there the charge +3 lies 0.01 eV higher, so near that a negative U isn't shown. The level (+2/−1) takes more than one electron at once (negative U), and there the charge +1 lies 0.05 eV higher and 0 lies 0.63 eV higher. At the level (−1/−2) the hole is localised on a single C (one with 3 Te neighbours). Its energy is taken from the orbital that it empties, in the distorted cell with that orbital filled, since r²SCAN would spread it out, and moves with the valence-band top from r²SCAN to HSE06. In our tests holes that spread this far over their neighbours came out 0.2 to 0.3 eV too deep in a cell of the usual size.", "At a charge of −2, it has 3 Te at 2.06 to 2.19 Å, where O had 2 Te at 2.00 Å, and lies 0.4 Å off the site. At a charge of +2, it has 1 O at 1.21 Å, where O had 2 Te at 2.00 Å (of which 2 Te are now 2.34 to 3.24 Å away), and lies 1.4 Å off the site, and one Te atom has moved 1.1 Å away from the defect's site. At a charge of +4, it has 1 O at 1.14 Å, where O had 2 Te at 2.00 Å (of which 2 Te are now 3.08 to 3.21 Å away), and lies 1.2 Å off the site, and one Te atom has moved 1.7 Å away from the defect's site. At a charge of −1 the defect has the localised hole. 39% of its orbital is on one C, with 18% in all on two Te and 9% on one O, up to 4.7 Å away. The C's 3 bonds to Te, of 2.06 to 2.19 Å, lengthen by between 0.02 and 0.10 Å. Farther out, one O at 4.70 Å moves most, by 0.21 Å.", "These energies put the crystal 11 meV per atom above its competing phases of other formulas, which is within the functional's error, so it is taken as level with them, which narrows the chemical potentials' range or fixes them.", "The following capture's numbers are only for information, and aren't settled, since the carrier is loosely trapped, and in GaN such a one's emission came out 0.8 eV too low. At a charge of −1 the defect can capture an electron from the conduction-band bottom, which frees 2.02 eV. The atoms then move, by 2.6 amu^½ Å in mass-weighted distance, and give 0.74 eV to phonons, so the emission peaks at 1.28 eV. Of that relaxation, 0.30 eV is the correction for the cell's size, mostly for the ions' polarisation beyond it. The motion and its forces are only those within the cell. By the forces that set off that motion, the phonons' mean energy is 56 meV, and so the Huang–Rhys factor is 13. That makes the band 0.48 eV wide at half its height in the cold, and 0.54 eV at 300 K. The two states' parabolas cross 0.56 eV up, which is the classical barrier to capture without light. Any error in HSE06's gap passes into these energies.", "The size correction reaches 1.7 eV, so the energy at a charge of +4 is less sure. The level (+4/+2) lies inside r²SCAN's own valence band, and would leave the gap if it moved with that edge to HSE06's. No charge more positive than +4 was calculated, though it may reach one, so a level may be missing, and the formation energy too high. Only the nearest neighbours are listed, so longer bonds may be left out. HSE06 often makes so wide a gap too narrow, by a few tenths of an eV or, in the widest, by over 2 eV, so levels may lie further from one edge or both than is given, and one just inside the true gap may be missed. The edges' error also passes into the formation energies of charged states, and of those with a shallow or localised carrier."]}, "run_times": {"this_property": ["Our DFT code, r²SCAN single point (32 atoms, 24 k-points): 17 s on 4 vCPUs (AMD EPYC).", "Our DFT code, HSE06 single point with band energies (32 atoms, 24 k-points, bands at 1 k-point): 3.0 min on 16 vCPUs (AMD EPYC).", "Our DFT code, r²SCAN single point with band energies (32 atoms, 54 k-points, bands at 4 k-points): 11 s on 16 vCPUs (AMD EPYC).", "Our DFT code, r²SCAN DFPT Γ-point phonons, permittivity and Born charges with their ground state (32 atoms, 36 k-points, further k-points of its own for the field's response): 3.0 min on 16 vCPUs (Intel Xeon).", "pydefect, finite-size charge corrections, 37 runs: 2 to 6 s each on 4 vCPUs, summing to 1.8 min.", "Our DFT code, r²SCAN single point, 9 runs (128 atoms, 1 k-point): from 52 s (charged cell) to 2.4 min (spin-polarised, charged cell) on 4 vCPUs (Intel Xeon), summing to 14 min.", "Our DFT code, r²SCAN single point with band energies (32 atoms, 54 k-points, bands at 14 k-points): 32 s on 4 vCPUs (Intel Xeon).", "Its runs, timed or not, include those on the perfect crystal, and any on an element, but not those behind its hull of competing phases."]}}